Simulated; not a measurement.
{"formula": "PrOI", "space_group": "P4/nmm", "property": "electronic permittivity and Born charges", "method": {"name": "HSE06 perturbation theory, with the ions held, on the structure from r²SCAN+rVV10", "program": "our DFT code", "known_error": "In our tests of HSE06 on 19 crystals without moments, the electronic permittivity was typically 2% from the measured one, and at worst 35% too low, but no tested crystal had 4f in the core."}, "notes": ["The indices and the reflectance, at normal incidence, hold well below the gap and above the vibrations, and the polarisability is by Clausius and Mossotti's relation. A single permittivity is a mean over directions, and the single index and the reflectance follow from the mean electronic permittivity. The principal indices are listed lowest first, and the birefringence is their spread.", "Tensors have x along a and y in the plane of a and b, and a Born tensor is that of the atom at its site's listed position, with a row for each direction of the field.", "The structure's stability wasn't tested in HSE06.", "The values leave out spin–orbit coupling.", "The remaining notes are on the crystal's structure and ground state.", "Pr is calculated as trivalent, with its 4f electrons held in the core, so their moment and levels are left out. Its PAW file is pslibrary's, regenerated with an added f projector that was set by agreement with VASP.", "Pr's filled 4f level can really lie above the anions' bands, and narrow the gap greatly.", "The gap in r²SCAN+rVV10 is usually too narrow, unless a real 4f level lies inside it.", "With spin–orbit coupling a gap in r²SCAN+rVV10 is usually too narrow, so it needn't be nearer the real one than the gap without.", "The ground state's values with spin–orbit coupling are our DFT code's without it, plus the changes that VASP finds in r²SCAN, since our DFT code can't add it with our PAW files that hold 4f electrons in the core."], "caution": "The crystal's structure or ground state is in some doubt; see the notes after the results.", "structure": {"origin_choice": 2, "cell": {"a": 4.107, "c": 9.202}, "sites": [["Pr", "2c", 0.25, 0.25, 0.1282], ["O", "2a", 0.75, 0.25, 0], ["I", "2c", 0.25, 0.25, 0.668]], "relaxed_in": "r²SCAN+rVV10", "starting_structure": "a measured one from the Crystallography Open Database"}, "values": {"electronic_permittivity": 4.38, "refractive_index": 2.09, "principal_refractive_indices": [1.996, 2.138, 2.138], "birefringence": 0.143, "reflectance_below_the_gap": 0.125, "electronic_polarisability_Å3_per_formula_unit": 9.81, "electronic_permittivity_tensor": [[4.57, 0, 0], [0, 4.57, 0], [0, 0, 3.98]], "born_charges_e": [{"site": "Pr", "mean": 3.97, "tensor": [[4.39, 0, 0], [0, 4.39, 0], [0, 0, 3.14]]}, {"site": "O", "mean": -2.74, "tensor": [[-2.98, 0, 0], [0, -2.98, 0], [0, 0, -2.27]]}, {"site": "I", "mean": -1.23, "tensor": [[-1.41, 0, 0], [0, -1.41, 0], [0, 0, -0.87]]}]}, "ground_state": {"method": "r²SCAN+rVV10", "program": "our DFT code", "energy_above_hull_meV_per_atom": 0, "magnetic_order_without_4f_moments": "none"}, "notes_on_the_results": {"notes": ["The field's first k-mesh was too coarse, so HSE06's response is from a finer one.", "The remaining notes are on the crystal's structure and ground state.", "The ground state's band edges weren't searched for again with spin–orbit coupling, so its gap with that may be too wide."]}, "run_times": {"this_property": ["Our DFT code, HSE06 single point (6 atoms, 16 k-points): 12 s on 16 vCPUs (AMD EPYC).", "Our DFT code, HSE06 DFPT permittivity and Born charges with their ground state (6 atoms, 16 k-points): 92 s on 16 vCPUs (AMD EPYC).", "Our DFT code, HSE06 DFPT permittivity and Born charges with their ground state (6 atoms, 64 k-points, 64-point k-mesh for the field's response in a reduced basis, 384-point k-mesh for the sum of the electric susceptibility, 3×3×3 k-mesh for the exact exchange in that response): 9.6 min on 32 vCPUs (AMD EPYC).", "Together these used 5.6 vCPU-hours."]}}